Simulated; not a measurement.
{"property": "core-level binding energies and their shifts (XPS)", "surface": "bare CoSi₂(111), ending in a Si–Co–Si trilayer", "species": "MoF6 (molybdenum hexafluoride), adsorbed whole. 3 of its F are each bonded to 1 Si of the surface.", "series": ["Core levels after adsorption of compounds of Mo on bare CoSi₂(111), ending in a Si–Co–Si trilayer, changing the ligands", "Core levels after adsorption of the compounds MF6 on bare CoSi₂(111), ending in a Si–Co–Si trilayer, changing the central atom M", "Core levels after adsorption of MoF6 on bare silicides and aluminides, changing the compound"], "slab": "The slab was cut from the bulk crystal, with 3 Si–Co–Si trilayers. The lowest is held at the bulk's places. Here its cell has 54 Si, 27 Co, Mo and 6 F in all, on 1.10 nm², which makes 0.91 of the added species per nm².", "definition": "A binding energy is the energy that takes one electron out of that atom's core shell, with the other electrons relaxed and the nuclei held, as in the main line of an X-ray photoelectron spectrum (XPS). It counts from the Fermi level. For a shift from a gas, the clean face's work function is added. A shift is this line less the other, so that a positive one is a higher binding energy. Its initial-state part is the change in the depth of the shell's Kohn–Sham level without a hole, and its final-state part is the rest, which is negative where the hole is better screened. Satellites, multiplets and vibrations are left out.", "method": "Plane-wave PAW DFT in VASP 6.6.1, in r²SCAN, RPBE and PBEsol, all on that one structure, with a cutoff of 450 eV, real-space projectors, Gaussian smearing of 0.15 eV, a shifted 3×3 mesh, and the Coulomb kernel cut off across the vacuum. The PAW files are Si_GW, Co, Mo_sv and F. Each energy is the difference of two self-consistent total energies, with and without the hole (ΔSCF). The hole is spherical and has no spin, and the rest of the core is frozen. The runs are spin-polarised, with a free moment. The electron goes to the Fermi level. Our own classical correction, for a charge and its mirror image with the calculated dipole, takes out the repulsion of the hole's periodic images. Charges are Bader's, from critic2, and count the hole's own. They're only a rough guide to a shift, since a hole makes its atom's basin swell, and the border between two atoms of one element moves easily. So a species' gain of Bader electrons overstates what the hole draws from the slab, most of all where its atom is bonded to the surface. A bond here is a distance within about 0.4 Å of the sum of two covalent radii.", "scale": "The calculation gives only differences, so each functional is made to match one measured line of each element, which no shift depends on: Mo 3d5/2 at 227.9 eV from the Fermi level in molybdenum (as given by the X-Ray Data Booklet); F 1s at 694.31 eV in HF gas (as given by Beach, 1985); Si 2p3/2 at 107.1 eV in SiH4 gas (our estimate from the 107.3 eV that Ozaki et al., 2016 give for Si 2p, which we take for the doublet's centre); Co 2p3/2 at 778.06 eV from the Fermi level in CoTe₂ (as given by Shelke et al., 2025).", "known_errors": "Our lab check was on faces of metals, clean and with atoms or small molecules. r²SCAN missed 19 measured shifts of the substrate's own top atoms by 0.07 eV on average, or 20% of their mean size (RPBE by 0.06 eV and PBEsol by 0.06 eV), and by 0.1 at most, and had the right sign in 15 of the 15 of 0.2 eV or more. It missed 34 binding energies by 0.20 eV on average, or 0.05% (RPBE by 0.26 eV and PBEsol by 0.27 eV), and by 0.7 at most. In a change of those from one species or surface to another it missed by 0.29 eV, or 23% of the changes' mean size. That met our own marks. It had no case like this one, with such a species on this sort of substrate, so these values' errors may be larger. A transition metal's own line in a compound is less sure: r²SCAN missed 6 measured shifts of Ti, Cr, Fe and Co between gases by 0.45 eV on average, or 18% (HSE06 by 0.30 eV). The scale of Mo and Co is set in a metallic crystal, and carries over to other materials less well. On such scales r²SCAN's binding energies of gases were off from measurements by -0.1 to +0.1 eV for Sn, -1.2 to -0.3 eV for Ti, -1.1 to -0.3 eV for Cr, +0.3 to +0.4 eV for Fe and +0.2 to +0.9 eV for Co (at most 0.3%), and no other element was tested. A distance between such a line and another element's has that error too, and shifts between like compounds should be surer. On the molecules by which we chose the PAW files, r²SCAN's shifts differed on average from those of all-electron PySCF, whose whole core relaxes, by 0.17 eV for Mo (3%; 4 molecules; 0.04 eV in the final-state part alone), 0.03 eV for F (3%; 8 molecules; 0.01 eV in the final-state part alone), 0.18 eV for Si (7%; 6 molecules; 0.11 eV in the final-state part alone) and 0.04 eV for Co (5%; 2 molecules; 0.17 eV in the final-state part alone). In tests on Al, Cu or Ru, a line moved by 0.02 eV on average and 0.07 at most with the holes twice as far apart, at the same coverage (6 holes, in PBEsol); by 0.01 eV on average and 0.02 at most with a finer k-mesh (6 holes, in PBEsol); by 0.04 eV on average and 0.14 at most with a cutoff of 600 eV and exact projectors (6 holes, in r²SCAN). At the top of a tall species the holes' distance moved one by 0.11 eV. No thicker slab of a metal was tested. No shift of a surface species from a free molecule was checked against measurements, and such a one also has the error of the face's vacuum level. The lines are for this coverage, and include the field of the species in the other cells. In three PBEsol tests outside metals, a quarter of the coverage moved a line by 0.14 to 0.37 eV, or 14 to 27% of the species' change to the vacuum level. A line also depends on its structure: bonds 0.02 Å shorter moved one molecule's Hf 4f by 0.22 eV.", "doubts_on_the_structure": ["It counts as whole, but has 3 Mo–F bonds stretched by over 18%, and so has gone part of the way to a reaction."], "substrate": {"about": "Its own lines are of a hole in a supercell of 81 atoms of the bulk crystal, at the slab's calculated lattice. The scales' crystals have lattices of their own, so even a pure metal's line can differ a little from the one that sets its scale.", "binding_energy_eV": {"Co 2p3/2": {"r²SCAN": 778.54, "RPBE": 778.61, "PBEsol": 778.59}, "Si 2p3/2": {"r²SCAN": 99.39, "RPBE": 99.5, "PBEsol": 99.58}}, "clean_face's_work_function_eV": {"r²SCAN": 5.29, "RPBE": 5.06, "PBEsol": 5.2}, "work_function_with_the_species_in_r²SCAN_eV": 5.84}, "lines": [{"line": "Mo 3d5/2", "atom": "Mo1", "which_is": "Mo in MoF6, bonded to 6 F", "atoms_like_it_with_itself": 1, "bond_lengths_ang": {"F": [1.85, 1.85, 1.85, 2.2, 2.24, 2.24]}, "height_over_the_clean_face's_outermost_heavy_atom_ang": 2.7, "doubt": "The atom has a moment, so its measured line is split by the hole's spin, and this is only about the mean of those parts.", "binding_energy_eV": {"r²SCAN": 229.25, "RPBE": 229.28, "PBEsol": 229.3}, "shifts": [{"from": "free MoF6's Mo bonded to 6 F", "eV": {"r²SCAN": -9.13, "RPBE": -8.59, "PBEsol": -8.41}, "initial-state_part_in_r²SCAN_eV": -4.44, "final-state_part_in_r²SCAN_eV": -4.69}], "in_r²SCAN": {"bader_charge_without_and_with_the_hole_e": [2.39, 2.19], "species'_gain_of_bader_electrons_with_the_hole": 0.99, "moment_without_and_with_the_hole_muB": [1.77, 2.32], "correction_for_the_hole's_images_already_included_eV": 0.0}}, {"line": "F 1s", "atom": "F2", "which_is": "F in MoF6, bonded to Mo, and to Si of the surface", "atoms_like_it_with_itself": 3, "bond_lengths_ang": {"Mo": [2.24], "surface Si": [1.69]}, "height_over_the_clean_face's_outermost_heavy_atom_ang": 1.4, "binding_energy_eV": {"r²SCAN": 685.69, "RPBE": 685.62, "PBEsol": 685.75}, "shifts": [{"from": "free MoF6's F bonded to Mo", "eV": {"r²SCAN": -2.16, "RPBE": -2.21, "PBEsol": -2.15}, "initial-state_part_in_r²SCAN_eV": -0.08, "final-state_part_in_r²SCAN_eV": -2.08}], "in_r²SCAN": {"bader_charge_without_and_with_the_hole_e": [-0.87, -0.11], "species'_gain_of_bader_electrons_with_the_hole": 0.53, "range_of_the_like_atoms'_initial-state_shifts_from_this_one_eV": [0.0, 0.14], "correction_for_the_hole's_images_already_included_eV": 0.0}}, {"line": "F 1s", "atom": "F3", "which_is": "F in MoF6, bonded to Mo", "atoms_like_it_with_itself": 2, "bond_lengths_ang": {"Mo": [1.85]}, "height_over_the_clean_face's_outermost_heavy_atom_ang": 3.7, "binding_energy_eV": {"r²SCAN": 683.36, "RPBE": 683.6, "PBEsol": 683.76}, "shifts": [{"from": "free MoF6's F bonded to Mo", "eV": {"r²SCAN": -4.49, "RPBE": -4.23, "PBEsol": -4.14}, "initial-state_part_in_r²SCAN_eV": -1.64, "final-state_part_in_r²SCAN_eV": -2.85}], "in_r²SCAN": {"bader_charge_without_and_with_the_hole_e": [-0.58, 0.03], "species'_gain_of_bader_electrons_with_the_hole": 0.85, "correction_for_the_hole's_images_already_included_eV": -0.04}}, {"line": "F 1s", "atom": "F4", "which_is": "F in MoF6, bonded to Mo", "atoms_like_it_with_itself": 1, "bond_lengths_ang": {"Mo": [1.85]}, "height_over_the_clean_face's_outermost_heavy_atom_ang": 3.0, "binding_energy_eV": {"r²SCAN": 683.51, "RPBE": 683.74, "PBEsol": 683.9}, "shifts": [{"from": "free MoF6's F bonded to Mo", "eV": {"r²SCAN": -4.34, "RPBE": -4.09, "PBEsol": -4.0}, "initial-state_part_in_r²SCAN_eV": -1.27, "final-state_part_in_r²SCAN_eV": -3.07}], "in_r²SCAN": {"bader_charge_without_and_with_the_hole_e": [-0.59, 0.02], "species'_gain_of_bader_electrons_with_the_hole": 0.84, "correction_for_the_hole's_images_already_included_eV": -0.01}}, {"line": "Si 2p3/2", "atom": "Si5", "which_is": "surface Si bonded to 3 Co and 2 Si, and to F of the species", "atoms_like_it_with_itself": 2, "bond_lengths_ang": {"Co": [2.29, 2.3, 2.39], "Si": [2.48, 2.48], "species F": [1.69]}, "height_over_the_clean_face's_outermost_heavy_atom_ang": -0.3, "binding_energy_eV": {"r²SCAN": 100.15, "RPBE": 100.19, "PBEsol": 100.27}, "shifts": [{"from": "the substrate's own line", "eV": {"r²SCAN": 0.76, "RPBE": 0.7, "PBEsol": 0.69}, "initial-state_part_in_r²SCAN_eV": 0.64, "final-state_part_in_r²SCAN_eV": 0.12}], "in_r²SCAN": {"bader_charge_without_and_with_the_hole_e": [0.97, 0.2], "correction_for_the_hole's_images_already_included_eV": 0.0}}, {"line": "Si 2p3/2", "atom": "Si6", "which_is": "surface Si bonded to 3 Co and 3 Si, and to F of the species", "atoms_like_it_with_itself": 1, "bond_lengths_ang": {"Co": [2.29, 2.33, 2.33], "Si": [2.49, 2.54, 2.55], "species F": [1.71]}, "height_over_the_clean_face's_outermost_heavy_atom_ang": -0.1, "binding_energy_eV": {"r²SCAN": 100.02, "RPBE": 100.06, "PBEsol": 100.13}, "shifts": [{"from": "the substrate's own line", "eV": {"r²SCAN": 0.63, "RPBE": 0.56, "PBEsol": 0.56}, "initial-state_part_in_r²SCAN_eV": 0.6, "final-state_part_in_r²SCAN_eV": 0.03}], "in_r²SCAN": {"bader_charge_without_and_with_the_hole_e": [0.96, 0.19], "correction_for_the_hole's_images_already_included_eV": 0.0}}], "agreement_of_the_functionals": {"shifts_whose_sign_they_agree_on": 6, "shifts_whose_sign_they_disagree_on": 0, "their_mean_span": "0.27 eV, or 8% of the shifts' mean size"}, "clean_face's_top_atoms'_binding_energies_in_r²SCAN_eV": ["Si bonded to 3 Co and 3 Si, 0.0 Å deep: 98.54", "Si bonded to 4 Co and 3 Si, 1.4 Å deep: 99.23", "Si bonded to 4 Co, 2.9 Å deep: 99.33"], "structure": {"about": "In Å, with z along the outward normal. The atoms with lines are numbered, and the rest of the species and the slab's nearest atoms follow.", "cell_ang": [[11.259, 0.0, 0.0], [-5.629, 9.75, 0.0], [0.0, 0.0, 22.0]], "atoms": ["Mo1 0.00 0.00 0.00", "F2 -1.44 1.18 -1.25", "F3 0.01 1.55 1.02", "F4 -1.57 -0.90 0.36", "Si5 -1.59 1.23 -2.93", "Si6 2.10 1.22 -2.74", "F 1.64 0.95 -1.13", "F 0.30 -1.84 -1.25", "F 1.34 -0.77 1.02", "Si 0.26 -1.99 -2.93", "Co -1.58 -0.91 -3.76", "Co 4.04 2.33 -3.24", "Co -3.47 2.33 -3.69", "Co 2.22 -0.89 -3.74", "Co 0.34 2.37 -3.74", "Si 0.31 0.18 -4.13", "Si -1.57 3.44 -4.06", "Si 2.23 3.46 -3.94", "Si 4.11 0.20 -3.94", "Si -3.59 0.09 -4.23", "Si -0.20 2.06 -5.86", "Si 3.69 2.13 -5.57", "Co 0.28 -4.16 -3.69"]}, "run_times": ["the ground state of a slab in VASP, in PBEsol and then RPBE and then r²SCAN (88 atoms): 7,316 s on 16 vCPUs (AMD EPYC).", "a core hole of a slab in VASP, in PBEsol and then RPBE and then r²SCAN, 6 runs (88 atoms): 2,140 to 10,521 s each on 16 vCPUs (AMD EPYC, Intel Xeon)."]}